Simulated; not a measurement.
{"formula": "KAc2NbO6", "space_group": "C2/m", "property": "relaxed structure and formation energy", "method": {"name": "r²SCAN", "program": "dft", "known_error": "On oxides and halides in our tests, it missed measured formation enthalpies by 0.07 eV per atom and volumes by 1% on average."}, "notes": ["A learned potential took the relaxation's first steps, and DFT finished it. No distortion of lower symmetry was looked for, except any that an order of spins or orbitals brings, so the crystal may be unstable against one.", "The values with spin–orbit coupling rest on a further run, with no atom moved. All the others leave it out.", "The hull is built from a list of measured and predicted phases of these elements, in the same method. Most of those were relaxed by a learned potential and then loosely by DFT, which in a few left the potential's cell as it was.", "In our tests the cohesive energies of 22 transition metals missed by 0.4 eV per atom on average, and a compound carries its elements' errors in proportion.", "A label such as Ac1 counts that element's sites, in the structure's order.", "The formation energy is relative to bcc K, fcc Ac, bcc Nb and O₂ molecules.", "Our list of phases has no other structure of this formula, so none was compared.", "Actinium has no stable isotope, so this crystal is radioactive.", "In a wide-gap oxide of Ti, V, Nb, Ta, Mo or W, the gap in r²SCAN is typically 0 to 15% below the measured edge of absorption, by our tests."], "structure": {"cell": {"a": 13.064, "b": 5.929, "c": 9.123, "beta": 106.23}, "sites": [["K", "4i", 0.1147, 0, 0.4866], ["Ac", "4i", 0.1307, 0, 0.9267], ["Ac", "4i", 0.4091, 0, 0.7873], ["Nb", "4i", 0.3405, 0, 0.2981], ["O", "4g", 0, 0.2536, 0], ["O", "4i", 0.3184, 0, 0.488], ["O", "8j", 0.051, 0.2744, 0.7019], ["O", "8j", 0.2396, 0.2259, 0.1722]], "relaxed_in": "r²SCAN", "before_relaxation": {"source": "a guess, made by putting other elements into another crystal's structure, and relaxing or resizing it with learned potentials", "space_group": "C2/m", "cell": {"a": 13.007, "b": 5.891, "c": 9.125, "beta": 105.93}, "sites": [["K", "4i", 0.1129, 0, 0.4797], ["Ac", "4i", 0.1315, 0, 0.9272], ["Ac", "4i", 0.4101, 0, 0.7878], ["Nb", "4i", 0.3391, 0, 0.2983], ["O", "4g", 0, 0.2535, 0], ["O", "4i", 0.3187, 0, 0.4888], ["O", "8j", 0.0522, 0.2732, 0.703], ["O", "8j", 0.2381, 0.2268, 0.173]]}}, "values": {"formation_energy_eV_per_atom": -3.27, "energy_above_hull_meV_per_atom": 0, "cohesive_energy_eV_per_atom": 6.41, "band_gap_eV": 4.18, "gap_is_direct": true, "least_direct_gap_eV": 4.18, "density_g_per_cm3": 6.68, "volume_Å3_per_atom": 16.96, "magnetic_order": "none", "formation_energy_with_spin_orbit_eV_per_atom": -3.268, "band_gap_with_spin_orbit_eV": 4.14, "least_direct_gap_with_spin_orbit_eV": 4.16, "dimensions_of_bonding": 3, "is_polar": false, "nearest_neighbours_Å": {"Nb–O": 1.83, "Ac–O": 2.45, "K–O": 2.66}, "neighbours": {"K": "7 O at 2.66 to 3.08 Å and 1 K at 3.07 Å [2 more O at 3.55 Å]", "Ac1": "8 O at 2.50 to 2.68 Å [AcO₈ cube]", "Ac2": "7 O at 2.45 to 2.66 Å", "Nb": "5 O (1 at 1.83, 2 at 1.95 and 2 at 2.00 Å) [NbO₅ square pyramid]", "O1": "4 Ac (2 at 2.45 and 2 at 2.50 Å)", "O2": "1 Nb at 1.83 Å, 1 Ac at 2.66 Å and 3 K (1 at 2.66 and 2 at 3.08 Å)", "O3": "1 Nb at 1.95 Å, 2 Ac at 2.58 and 2.60 Å and 2 K at 2.85 and 2.87 Å", "O4": "1 Nb at 2.00 Å and 3 Ac (1 at 2.64, 1 at 2.66 and 1 at 2.68 Å)"}, "shortest_distances_of_other_pairs_Å": {"K–Nb": 3.51, "Ac–Nb": 3.57, "K–Ac": 3.83, "Ac–Ac": 3.94}, "lowest_mixture_of_other_formulas": [{"formula": "Ac3NbO7", "space_group": "Cmcm", "share_of_atoms": 0.733, "formation_energy_eV_per_atom": -3.528, "structure_is_by_analogy": true}, {"formula": "K3NbO4", "space_group": "P-1", "share_of_atoms": 0.267, "formation_energy_eV_per_atom": -2.393, "structure_is_by_analogy": true}], "energy_above_that_mixture_meV_per_atom": -45}, "notes_on_the_results": {"notes": ["Through its 8 O, Ac1 shares edges with 8 Ac and 3 Nb. Through its 7 O, Ac2 shares edges with 6 Ac and 1 Nb, and corners with 3 Nb. Through its 5 O, Nb shares edges with 4 Ac, and corners with 3 Ac. That count leaves out K.", "The relaxed crystal is itself among the listed phases, one built by analogy with a form of KLa₂NbO₆.", "No moments survive from a start with parallel spins.", "The band gap is direct, at the zone-boundary point k = (1, 0, −0.5). The valence bands are as high at a point near k = (0.73, 0, 0.33), to within 0.01 eV. Here k is in the reciprocal axes of the conventional cell."]}, "run_times": {"relaxation_and_ground_state": ["The learned potential PET-MAD, first guess at the structure, which DFT may not use (20 atoms): 9 s on 4 vCPUs (Intel Xeon).", "r²SCAN single point, 2 runs (20 atoms): 20 s (24 k-points) and 84 s (30 k-points, spin-polarised) on 4 vCPUs (Intel Xeon).", "r²SCAN single point (20 atoms, 128 k-points): 9 s on 16 vCPUs (AMD EPYC).", "r²SCAN relaxation (20 atoms, 30 k-points, 7 steps): 53 s on 16 vCPUs (Intel Xeon).", "r²SCAN single point with band energies, 2 runs (20 atoms, 30 k-points): 7 s (bands at 33 k-points) and 10 s (bands at 74 k-points) on 16 vCPUs (AMD EPYC).", "r²SCAN single point with band energies (20 atoms, 30 k-points, bands at 10 k-points): 28 s on 4 vCPUs (Intel Xeon).", "r²SCAN+SOC single point with band energies (20 atoms, 24 k-points, bands at 8 k-points): 35 s on 16 vCPUs (AMD EPYC).", "Together these used 40 vCPU-minutes."]}}